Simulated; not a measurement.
{"formula": "LiTl2YbCl6", "space_group": "P2_1/c", "property": "electric field gradients and quadrupole couplings", "method": {"name": "r²SCAN+rVV10", "program": "dft", "known_error": "In our tests on 74 crystals, none a known magnet or with a U, 83 quadrupole couplings lay typically 10% from the measured ones, but small ones can be far off, and in four salts with nearly degenerate d orbitals Fe's Mössbauer splittings were mostly 1.6 to 3 times too large."}, "notes": ["The gradients are for atoms at rest. Vzz is the tensor's principal value of largest size. A coupling is the size of eQVzz/h, for the isotope's tabulated quadrupole moment Q (Stone, IAEA, INDC(NDS)-0833, 2021). A site's number counts its element's sites in the structure's order.", "Spin–orbit coupling is left out, which can move the gradients at and beside Tl and Yb. In our tests it moved some heavy elements' by next to nothing, and Bi's in Bi₂Se₃ by over half.", "We haven't compared a gradient at Tl with measurement, so the known error doesn't cover it.", "The gradients are those of the magnetic state, whose order, uneven filling of the orbitals or slight distortion can give a site a gradient or an asymmetry that the structure's symmetry forbids. Where it makes a site's atoms differ, the largest is given. An NQR line leaves out the hyperfine field of that order, which would split it.", "The remaining notes are on the crystal's structure and ground state.", "r²SCAN binds trivalent Yb too weakly, by about 0.6 eV for each Yb atom beyond its usual error, and divalent YbCl₂ by 0.4, in our tests against measurement. It also puts Yb's filled 4f levels too high, which narrows the gap of a compound of divalent Yb or closes it.", "Beside the open 4f shell of trivalent Ce, Eu or Yb, the gap in r²SCAN+rVV10 usually opens at the 4f levels, and was 4 to 8 times too narrow in our tests on five oxides.", "r²SCAN+rVV10 can choose the wrong magnetic order, or give one to a crystal that really has none."], "caution": "The crystal's structure or ground state is in some doubt; see the notes after the results.", "structure": {"cell": {"a": 7.04, "b": 7.174, "c": 12.297, "beta": 124.34}, "sites": [["Li", "2a", 0, 0, 0], ["Tl", "4e", 0.2388, 0.0438, 0.7487], ["Yb", "2d", 0.5, 0, 0.5], ["Cl", "4e", 0.1775, 0.2123, 0.4709], ["Cl", "4e", 0.2625, 0.7071, 0.4722], ["Cl", "4e", 0.3033, 0.0039, 0.2479]], "relaxed_in": "r²SCAN+rVV10", "starting_structure": "a guess, made by putting other elements into another crystal's structure, and relaxing or resizing it with learned potentials"}, "values": {"sites": {"Li": {"Vzz_1e21_V_per_m2": 0.008, "asymmetry": 0.46, "isotope": "7Li", "quadrupole_coupling_size_MHz": 0.0078, "highest_NQR_line_MHz": 0.0041}, "Tl": {"Vzz_1e21_V_per_m2": 4.01, "asymmetry": 0.63}, "Yb": {"Vzz_1e21_V_per_m2": null}, "Cl1": {"Vzz_1e21_V_per_m2": 3.51, "asymmetry": 0.38, "Vzz_axis": "at 22° to its shortest bond (to Li)", "isotope": "35Cl", "quadrupole_coupling_size_MHz": 6.93, "highest_NQR_line_MHz": 3.55}, "Cl2": {"Vzz_1e21_V_per_m2": 3.95, "asymmetry": 0.08, "Vzz_axis": "towards a neighbouring Yb", "isotope": "35Cl", "quadrupole_coupling_size_MHz": 7.8, "highest_NQR_line_MHz": 3.9}, "Cl3": {"Vzz_1e21_V_per_m2": 3.42, "asymmetry": 0.49, "Vzz_axis": "towards a neighbouring Yb", "isotope": "35Cl", "quadrupole_coupling_size_MHz": 6.75, "highest_NQR_line_MHz": 3.51}}}, "ground_state": {"method": "r²SCAN+rVV10", "program": "dft", "energy_above_hull_meV_per_atom": 0, "magnetic_order": "ferromagnetic", "kind_of_order_is_decided_in_this_method": false}, "notes_on_the_results": {"notes": ["In 10²¹ V/m², Vzz comes out as −1.62 (asymmetry 0.21) at Yb. That isn't given as a value, since the f shell may be partly filled, and this calculation can't be relied on for which of its orbitals are filled.", "By Löwdin's projections, Cl1's p orbital along the axis of Vzz holds 1.81 electrons, and the two across it 1.83 each on average; Cl2's p orbital along the axis of Vzz holds 1.81 electrons, and the two across it 1.83 each on average; Cl3's p orbital along the axis of Vzz holds 1.81 electrons, and the two across it 1.83 each on average. These counts move charge from anions to cations, so they compare only between sites with like neighbours, and to about 0.03 electron. In our tests an imbalance of under 0.2 electron followed the gradient poorly.", "The remaining notes are on the crystal's structure and ground state.", "The crystal's relaxation began in space group P-1 with 20 atoms in the primitive cell, and ended within 0.03 Å of the higher symmetry of space group P2_1/c.", "The magnetic order is undecided, since the lowest states are too close to rank with confidence. The spins lie 7.0 Å or more apart and hardly couple, so they would be paramagnetic at all but the lowest temperatures."]}, "run_times": {"this_property": ["r²SCAN+rVV10 single point with electric field gradients (20 atoms, 90 k-points, spin-polarised): 9.6 min on 16 vCPUs (Intel Xeon).", "r²SCAN+rVV10 single point (20 atoms, 90 k-points, spin-polarised): 9.8 min on 16 vCPUs (Intel Xeon).", "Together these used 5.2 vCPU-hours."]}}